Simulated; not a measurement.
{"formula": "CdMnI4", "space_group": "C2/m", "property": "effective masses", "method": {"name": "r²SCAN+U+rVV10 without spin–orbit coupling or phonons, as the bare bands' conductivity masses, averaged over each edge's carriers at 300 K", "program": "The DFT code and BoltzTraP2 26.3.1", "known_error": "We have no test on magnets, whose masses depend strongly on the functional and the U."}, "notes": ["The layers lie in the bc plane.", "A carrier's mass is the harmonic mean over directions.", "The distance to the next band is the least at one k-point, among the states within 0.1 eV of the edge.", "Spin–orbit coupling on its heavy atoms can change the masses markedly.", "The moments are held in their order, which a real crystal may have lost at 300 K. Another order, even of nearly the same energy, can halve or double a heavy mass.", "These masses can depend strongly on the U, and with the same U two codes differed by a quarter in one of our tests. Real carriers in such a crystal may hop as small polarons, which are left out.", "The remaining notes are on the crystal's structure and ground state.", "In our tests on five chlorides and bromides, the gap in r²SCAN with a U was up to 1.5 eV too narrow.", "With spin–orbit coupling a gap in r²SCAN+U+rVV10 is usually too narrow, so it needn't be nearer the real one than the gap without.", "r²SCAN+U+rVV10 can choose the wrong magnetic order, or give one to a crystal that really has none."], "structure": {"cell": {"a": 15.557, "b": 4.194, "c": 7.28, "beta": 117.92}, "sites": [["Cd", "2a", 0, 0, 0], ["Mn", "2d", 0, 0.5, 0.5], ["I", "4i", 0.1225, 0, 0.7827], ["I", "4i", 0.3761, 0, 0.7031]], "relaxed_in": "r²SCAN+U+rVV10 (U = 1.7 eV on Mn)", "starting_structure": "a calculated one, made by putting other elements into a structure from the Materials Project or the Crystallography Open Database and relaxing it with the learned potential PET-OMat"}, "values": {"electron_mass_mₑ": 0.6, "electron_masses_by_direction_mₑ": {"at 4° from c": 0.37, "along b": 0.54, "at 4° from the normal to the bc plane": 2.4}, "electron_mass_within_layers_mₑ": 0.44, "electron_density_of_states_mass_mₑ": 1.1, "effective_density_of_conduction_states_at_300_K_per_cm3": 3e+19, "distance_to_the_next_conduction_band_of_its_spin_eV": 0.7, "hole_mass_mₑ": 1.1, "hole_masses_by_direction_mₑ": {"along b": 0.4, "at 4° from the normal to the ab plane": 5.7, "at 4° from a": 18}, "hole_mass_within_layers_mₑ": 0.76, "hole_density_of_states_mass_mₑ": 2.1, "effective_density_of_valence_states_at_300_K_per_cm3": 7.5e+19, "distance_to_the_next_valence_band_of_its_spin_eV": 0.09}, "ground_state": {"method": "r²SCAN+U+rVV10", "program": "dft", "energy_above_hull_meV_per_atom": 3, "magnetic_order": "antiferromagnetic"}, "notes_on_the_results": {"notes": ["The magnetic cell is twice as large as the crystal's primitive cell. That folds the bands, so the next band can be the same one, brought from another wavevector."]}, "run_times": {"this_property": ["r²SCAN+U+rVV10 single point with band energies, 7 runs (12 atoms, 120 k-points, spin-polarised): from 12 s (bands at 7 k-points) to 2.2 min (bands at 320 k-points) on 16 vCPUs, summing to 5.6 min.", "BoltzTraP2, band interpolation and Boltzmann transport (12 atoms, 16 bands, 523 irreducible k-points): 46 s on 4 vCPUs (AMD EPYC).", "Together these used 92 vCPU-minutes."]}}